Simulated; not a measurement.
{"step": "Zn(Me-amd)(C2H5)* → Zn(C2H5)* + Me-amd*", "abbreviations": {"Me-amd": "N,N'-dimethylacetamidinate, C4H9N2"}, "face": "Ir(111)", "about": "Part of a network of reactions for the thermal atomic layer deposition of Ir on itself. The slab was cut from the crystal at rev-vdW-DF2's lattice (a = 3.859 Å), and is 11.1 Å thick, with its lowest 67% of atoms held. In rev-vdW-DF2's tests of this slab with Cl, CO and an adatom, a finer k-mesh than the energies' moved an energy of adsorption by up to 0.02 eV (1.0%), a wider cell (where the site was the same) by 0.05 eV (2.3%), and more held layers by 0.06 eV (2.9%), where the percentages are of those energies' mean size.", "method": "Plane-wave PAW DFT in our DFT code. rev-vdW-DF2 made the structures and vibrations, from starts that learned potentials proposed, and r²SCAN+rVV10, optB88-vdW and RPBE are single points on those structures. optB88-vdW is close kin to rev-vdW-DF2, so their agreement shows little, and RPBE has no dispersion, so it binds large fragments too weakly. A star marks what is adsorbed. Each fragment is alone in its cell on a clean face, where a film that grows is crowded and rough. Energies are electronic, with no zero-point energy unless they say so. The slab is Ir96, with its lowest 64 atoms held, in a cell of 1.03 nm² by 30 Å, with a dipole correction. Its k-mesh is 2×2 shifted for structures and 3×3 shifted for energies, which are extrapolated from a Gaussian smearing of 0.2 eV. Each energy had a search for lower electronic states. rev-vdW-DF2's also tested for a magnet, and the other methods have spin only where it found one. Wavenumbers are with the slab held still, so by the reduced mass the stretch of a bond to one of its atoms is too low, by up to about half where that atom is much the lighter. Reactants and products are each at their lowest found, and apart, from runs that aren't among those timed here. Free molecules and solids were relaxed in rev-vdW-DF2 too, in cells and meshes of their own, and each method has one cutoff for them and the slab. Atoms count as bonded within 1.22 times the sum of their covalent radii plus 0.1 Å, and hollows of different stacking aren't told apart.", "search": "The learned potential PET-MAD began 32 scans, and refined the lowest, which it also tried at 24 other places. Another learned potential climbed from 32 copies of the lowest tops. DFT tried 3 of the lowest paths, and a lower one may exist. Moves between sites and conformers are taken to be faster than the step. One calculator jumped between all these structures, which is the likely cause of any warning on its trajectory's energy.", "known_errors": ["Against 15 barriers of small molecules on Ru, Rh, Ir and NiAl, derived from measurements (three are those of functionals that match molecular beams, one of them RPBE), the mean absolute error was 0.41 eV (46% of the mean size) in rev-vdW-DF2, 0.50 (55%) in r²SCAN+rVV10, 0.35 (39%) in optB88-vdW and 0.16 (18%) in RPBE. On average rev-vdW-DF2 put the 7 from the gas 0.56 eV (77%) too low, the 5 splittings on the surface 0.29 eV (31%) too low and the 3 recombinations 0.28 eV (22%) too high. In rev-vdW-DF2, 29 differences between them of over 0.2 eV (0.87 on average) were 58% off, and 86% had the right sign. So rev-vdW-DF2 missed our pass mark (0.2 eV and 25%, with differences under 50% off and 85% right in sign). RPBE met it. Trends between faces are barely tested. No measured case had a halogen, a precursor or a large ligand, or was on Mo or a silicide.", "In all 26 whole reactions that were checked against tabulated enthalpies (of metal halides, carbonyls and RuO₄), all four methods put the way from the gaseous precursor to the film too far uphill, by a mean 1.6 to 1.9 eV a molecule (47% to 57% of the mean size). Their spread doesn't show this error, and how it's shared among the steps is unknown.", "A random 162 steps were searched again on PET-MAD alone, about three times as hard and from another seed. In rev-vdW-DF2 its top was over 0.1 eV lower (about 14% of a typical barrier) in 24, and that much higher in 11. Only 10 of the lower ones were converged saddles that lead to the products, and those were at most 0.5 eV lower.", "As a test of the program alone, VASP made r²SCAN+rVV10 single points on the same structures for 1099 steps of smaller fragments without spin. Its barriers differed from our DFT code's by a mean 0.004 eV (0.6% of their mean size), and by at most 0.03."], "outcome": "In DFT a rough band between a minimum of the reactants and one of the products showed no saddle above both, so the top is the highest minimum on it.", "top_above_the_reactants_eV": {"rev-vdW-DF2": 0.09, "r²SCAN+rVV10": 0.16, "optB88-vdW": 0.08, "RPBE": -0.07, "range": "0.23 eV, of values near zero (0.08 eV without RPBE)"}, "top_above_the_free_molecule_eV": {"rev-vdW-DF2": -2.97, "r²SCAN+rVV10": -3.45, "optB88-vdW": -2.96, "RPBE": -0.65, "range": "2.80 eV, 112% of their mean size (0.49 eV without RPBE)", "signs": "agree"}, "reaction_energy_eV": {"rev-vdW-DF2": -0.55, "r²SCAN+rVV10": -0.49, "optB88-vdW": -0.59, "RPBE": -1.15, "range": "0.66 eV, 95% of their mean size (0.10 eV without RPBE)", "signs": "agree"}, "rates": {"about": "By transition-state theory, at kT/h over the highest in free energy of the top and the two sides, with no tunnelling, diffusion or count of equivalent paths. Where two fragments meet, a constant is per site, and is to be multiplied by both coverages. The adsorbate's atoms vibrate harmonically on a rigid slab, with imaginary modes and those under 50 cm⁻¹ raised to that, which understates the entropy of what is loosely bound.", "°C": [200, 300, 400], "forward": {"rev-vdW-DF2_zero_point_change_to_the_top_eV": -0.02, "rev-vdW-DF2_prefactor_over_the_top_at_300_°C_per_s": "4.0e+13", "log10_rate_constant_per_s": {"rev-vdW-DF2": [12.8, 13.0, 13.1], "r²SCAN+rVV10": [11.9, 12.3, 12.6], "optB88-vdW": [12.8, 13.1, 13.1], "RPBE": [13.0, 13.1, 13.1], "range": [1.1, 0.8, 0.5], "range_without_RPBE": [0.9, 0.8, 0.5]}}, "backward": {"rev-vdW-DF2_zero_point_change_to_the_top_eV": -0.04, "rev-vdW-DF2_prefactor_over_the_top_at_300_°C_per_s": "3.2e+11", "log10_rate_constant_per_s": {"rev-vdW-DF2": [5.1, 6.3, 7.1], "r²SCAN+rVV10": [5.0, 6.1, 7.0], "optB88-vdW": [4.8, 6.0, 6.8], "RPBE": [-1.0, 1.1, 2.6], "range": [6.1, 5.2, 4.5], "range_without_RPBE": [0.3, 0.3, 0.3]}}, "from_the_gas": {"about": "Of an ideal gas that is trapped at every collision, and then either leaves or takes this step, on 15 sites a nm².", "collisions_per_site_and_s_at_10_Pa": [6000.0, 5500.0, 5100.0], "log10_chance_per_collision": {"rev-vdW-DF2": [0.0, 0.0, 0.0], "r²SCAN+rVV10": [0.0, 0.0, 0.0], "optB88-vdW": [0.0, 0.0, 0.0], "RPBE": [-3.2, -4.1, -4.7], "range": [3.2, 4.1, 4.7], "range_without_RPBE": [0.0, 0.0, 0.0]}}}, "in_rev-vdW-DF2": {"apart": {"Zn(Me-amd)(C2H5)*": "Zn to 3 Ir; N to 2 Ir; C to 1 Ir; N to 1 Ir", "Zn(C2H5)*": "Zn to 3 Ir", "Me-amd*": "N to 1 Ir (×2)"}, "along_the_path": {"before": {"eV_against_the_top_on_the_structures_mesh": -0.07, "parting_Zn1–N19_Å": 2.06, "bonded": "Zn to 3 Ir; N to 2 Ir; C to 1 Ir; N to 1 Ir"}, "top": {"eV_against_the_top_on_the_structures_mesh": 0.0, "parting_Zn1–N19_Å": 2.88, "bonded": "Zn to 3 Ir; N to 2 Ir; C to 1 Ir; N to 1 Ir"}, "after": {"eV_against_the_top_on_the_structures_mesh": 0.0, "parting_Zn1–N19_Å": 2.88, "bonded": "Zn to 3 Ir; N to 2 Ir; C to 1 Ir; N to 1 Ir"}}, "at_the_top": {"bonds_to_the_slab_Å": {"Zn1–Ir(s)": [2.57, 2.6, 2.88], "N13–Ir(s)": [2.07, 2.2], "C14–Ir(s)": [2.13], "N19–Ir(s)": [2.09]}, "own_bonds_Å": {"Zn1–C2": 1.97, "C2–C5": 1.53, "C9–N13": 1.48, "N13–C14": 1.49, "C14–C15": 1.52, "C14–N19": 1.44, "N19–C20": 1.46}, "bader_charge_e": -0.12, "bader_charges_e": {"Zn1": 0.62, "C2": -0.25, "C5": 0.04, "C9": 0.3, "N13": -0.89, "C14": 0.52, "C15": 0.02, "N19": -0.91, "C20": 0.32}, "work_function_eV": {"clean": 5.75, "with_it": 4.56}, "d_band_centre_of_the_bonded_atoms_when_clean_eV": -2.13, "largest_move_of_a_slab_atom_Å": 0.23, "wavenumbers_cm-1": "4 36 57 70 80 129 133 145 152 178 224 229 235 246 288 296 302 340 346 355 386 502 520 568 610 615 726 828 895 927 983 996 1010 1035 1040 1072 1077 1116 1121 1127 1184 1207 1345 1360 1369 1371 1400 1405 1407 1411 1421 1435 1437 1442 1446 2761 2906 2909 2916 2935 2944 2958 2971 2985 2992 2998 3000 3017 3032", "structure_Å": "Zn1 0.00 0.00 2.17; C2 0.46 0.07 4.08; H3 0.02 -0.82 4.57; H4 -0.03 0.96 4.51; C5 1.98 0.11 4.27; H6 2.42 0.98 3.77; H7 2.46 -0.79 3.85; H8 2.25 0.17 5.34; C9 -4.21 1.83 2.87; H10 -4.20 2.88 2.54; H11 -5.09 1.67 3.51; H12 -3.29 1.62 3.43; N13 -4.26 0.95 1.68; C14 -4.10 -0.50 1.98; C15 -5.07 -0.98 3.05; H16 -6.06 -0.55 2.86; H17 -5.16 -2.07 3.04; H18 -4.74 -0.67 4.06; N19 -2.73 -0.91 2.09; C20 -2.50 -2.06 2.96; H21 -1.43 -2.30 2.96; H22 -2.83 -1.85 3.99; H23 -3.04 -2.97 2.59; Ir(s) -1.83 -1.07 0.22; Ir(s) 0.98 -1.09 0.02; Ir(s) -0.39 1.33 0.00; Ir(s) -5.80 1.28 0.15; Ir(s) -3.11 1.37 0.02; Ir(s) -4.54 -1.14 0.00"}}, "notes": ["Another path has a saddle in rev-vdW-DF2, at +0.16 eV from this top.", "No barrier was sought between the gas and its adsorbed state.", "In RPBE the top lies below the reactants or the products, so the barrier is only the rise to the higher of those."], "run_times": ["a search for a fragment's poses with the learned potential PET-MAD (119 atoms): 1,073 s on 16 vCPUs (AMD EPYC).", "a search for a step's saddles with the learned potential PET-MAD (119 atoms): 1,438 s on 16 vCPUs (Intel Xeon).", "rev-vdW-DF2 search for a saddle and its ends in our DFT code, with the learned potential PET-MAD choosing the steps, 2 runs (119 atoms): 937 to 2,361 s each on 16 vCPUs (AMD EPYC).", "rev-vdW-DF2 relaxation of a slab in our DFT code (96 atoms): 58 s on 16 vCPUs (AMD EPYC).", "rev-vdW-DF2 single point on a slab in our DFT code, with a search for lower electronic states, 3 runs (96 to 119 atoms): 37 to 1,681 s each on 16 vCPUs (AMD EPYC, Intel Xeon).", "r²SCAN+rVV10 single point on a slab in our DFT code, with a search for lower electronic states, 2 runs (96 to 119 atoms): 276 to 303 s each on 16 vCPUs (AMD EPYC).", "optB88-vdW single point on a slab in our DFT code, with a search for lower electronic states, 2 runs (96 to 119 atoms): 70 to 148 s each on 16 vCPUs (AMD EPYC, Intel Xeon).", "RPBE single point on a slab in our DFT code, with a search for lower electronic states, 2 runs (96 to 119 atoms): 52 to 259 s each on 16 vCPUs (AMD EPYC, Intel Xeon).", "searches for saddles and their ends with a learned potential, and not DFT (119 atoms): 9 s on one shared H100.", "rev-vdW-DF2 force constants of an adsorbate by finite differences in our DFT code, 4 runs (119 atoms): 1,005 to 4,152 s each on 16 vCPUs (AMD EPYC, Intel Xeon)."]}